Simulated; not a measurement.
{"formula": "KBiMo2O8", "space_group": "P-3m1", "property": "band gap", "method": {"name": "HSE06, without phonons or spin–orbit coupling, but for the values that name the coupling", "program": "dft"}, "notes": ["The change that spin–orbit coupling makes to the gap is from HSE06 made self-consistent with it."], "values": {"band_gap_eV": 4.57, "gap_type": "indirect", "valence_top_at": "H", "conduction_bottom_at": "L", "least_direct_gap_eV": 4.64, "least_direct_gap_at": "H", "band_gap_with_spin_orbit_eV": 4.02, "gap_type_with_spin_orbit": "direct, or nearly so", "least_direct_gap_with_spin_orbit_eV": 4.02}, "structure": {"cell": {"a": 6.001, "c": 7.475}, "sites": [["K", "1a", 0, 0, 0], ["Bi", "1b", 0, 0, 0.5], ["Mo", "2d", "1/3", "2/3", 0.2229], ["O", "2d", "1/3", "2/3", -0.007], ["O", "6i", 0.1707, 0.8293, 0.2994]], "relaxed_in": "r²SCAN", "starting_structure": "a calculated one from the Alexandria database"}, "ground_state": {"method": "r²SCAN", "program": "dft", "energy_above_hull_meV_per_atom": 50, "band_gap_eV": 3.77, "band_gap_with_spin_orbit_eV": 3.28, "magnetic_order": "none"}, "notes_on_the_results": {"notes": ["The remaining notes are on the crystal's structure and ground state.", "The crystal lies 50 meV per atom above another structure of this formula, one built by analogy with a form of RbBiMo₂O₈, in space group P2_1/c."], "on_the_method": {"known_error": "In our tests on 35 oxides of early transition metals to which it gave over 4 eV, HSE06's gap was always wider than the measured one, mostly an edge of absorption, by 1.0 eV on average."}}, "run_times": {"this_property": ["HSE06 single point with band energies, 2 runs (12 atoms, 18 k-points): 12 s (bands at 1 k-point) and 16 s (bands at 2 k-points) on 16 vCPUs (Intel Xeon).", "HSE06+SOC single point with band energies (12 atoms, 18 k-points, bands at 1 k-point): 76 s on 16 vCPUs (Intel Xeon).", "Together these used 28 vCPU-minutes."]}}